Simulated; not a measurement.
{"formula": "HfFe4Rh", "space_group": "F-43m", "property": "plasma frequency and Fermi velocity", "method": {"name": "r²SCAN", "program": "The DFT code and BoltzTraP2 26.3.1", "known_error": "In our tests on 28 metals, its plasma frequencies missed the measured ones by 13% in the median and were mostly too high, most of all in the magnets Fe and FeSn, at 1.7 and 2.6 times the measured."}, "notes": ["BoltzTraP2 interpolated the bands from 104 irreducible k-points. The sums over the Fermi surface are at 300 K, without spin–orbit coupling. The plasma frequency is Drude's, unscreened. All electrons are taken to have one mean free path λ, which isn't calculated. Correlations that make electrons heavier are left out.", "These are the figures of the magnetic order that is given, and can change much with that order.", "The remaining notes are on the crystal's structure and ground state.", "r²SCAN puts the magnetic metals Cr, Fe and Co too low in energy beside many of their compounds, so one that has been made can seem unstable, most of all where that element is among its competing phases.", "The magnetic orders were compared without spin–orbit coupling, which is strong on Rh, and can change which is lowest.", "r²SCAN can give a metal moments that are too large, or that the real one lacks, and can choose the wrong order."], "structure": {"cell": {"a": 6.873}, "sites": [["Hf", "4a", 0, 0, 0], ["Fe", "16e", 0.6246, 0.6246, 0.6246], ["Rh", "4c", 0.25, 0.25, 0.25]], "relaxed_in": "r²SCAN", "starting_structure": "a calculated one from the Alexandria database"}, "values": {"plasma_frequency_eV": 3.46, "rms_fermi_velocity_1e5_m_per_s": 3.0, "resistivity_times_mean_free_path_1e-16_ohm_m2": 14.4, "spin_polarisation_of_current_percent": 26}, "ground_state": {"method": "r²SCAN", "program": "dft", "energy_above_hull_meV_per_atom": 99, "magnetic_order": "ferromagnetic"}, "notes_on_the_results": {"notes": ["The mean plasma frequency is 2.75 eV for the majority spin and 2.10 eV for the minority spin, which add in squares. In these sums the two spins have 0.13 and 0.56 states per eV and atom, with root-mean-square velocities of 5.54 and 2.01 × 10⁵ m/s. With one relaxation time, the current's spin polarisation is 26%, in favour of the majority spin."]}, "run_times": {"this_property": ["r²SCAN single point with band energies, 2 runs (6 atoms, 10×10×10 k-mesh, spin-polarised): 30 s (bands at 45 k-points) and 41 s (bands at 104 k-points) on 4 vCPUs (Intel Xeon).", "r²SCAN single point with band energies (6 atoms, 10×10×10 k-mesh, bands at 320 k-points, spin-polarised): 27 s on 16 vCPUs (Intel Xeon).", "BoltzTraP2, band interpolation and Boltzmann transport, 2 runs (6 atoms, 9 bands): 10 s (45 irreducible k-points) and 10 s (104 irreducible k-points) on 4 vCPUs (AMD EPYC).", "Together these used 13 vCPU-minutes."]}}